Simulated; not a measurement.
{"formula": "SrGa2Ge2O8", "space_group": "P2_1/c", "property": "point defect", "of": {"defect": "Co on Ga's site", "site": ["Ga", "4e", 0.4329, 0.0762, 0.7348]}, "method": {"name": "r²SCAN supercell at one k-point, searched from several starting structures in PBEsol, relaxed in VASP, given its energies by single points in our DFT code, corrected for its size, and set against HSE06's band edges", "program": "VASP 6.6.1 for the supercells' structures, with our DFT code for their energies, our DFT code for the band edges and the permittivity, and pydefect 0.10.1 for the correction", "known_error": "Twenty-nine levels of Ti to Cu, nearly all in tetrahedral semiconductors, were 0.2 eV from measured ones on average, but both in gaps of over 3.5 eV were 0.8 too high; formation energies were 0.5 eV off for Schottky and Frenkel pairs, nearly all in halides, and a like calculation of neutral oxygen vacancies was 0.8 eV off. All those tests but the oxygen vacancies' had VASP's energies for the supercells, and not our DFT code's. The cells weren't relaxed again in our DFT code, which would usually change the energies only slightly. A capture's relaxation and emission peak are more sensitive to that."}, "notes": ["An electron that might trap itself beside it wasn't sought. Only the nearest neighbours are listed, so longer bonds may be left out. HSE06 often makes so wide a gap too narrow, by a few tenths of an eV or, in the widest, by over 2 eV, so levels may lie further from one edge or both than is given, and one just inside the true gap may be missed. The edges' error also passes into the formation energies of charged states, and of those with a shallow or localised carrier.", "The remaining notes are on the crystal's structure and ground state.", "The gap in r²SCAN is typically 20 to 30% too narrow, by our tests."], "caution": "Some of these results are doubtful; see the notes after them.", "values": {"host_band_gap_eV": 5.15, "stable_charges": [1, 0, -1], "further_charges_may_be_stable": true, "transition_levels": [{"charges": "+1/0", "above_valence_band_eV": 1.68, "below_conduction_band_eV": 3.47}, {"charges": "0/-1", "above_valence_band_eV": 3.53, "below_conduction_band_eV": 1.62}], "formation_energy_with_fermi_level_at_valence_band_top_eV": {"+2": -0.64, "+1": -0.85, "0": 0.82, "-1": 4.35}, "formation_energy_with_fermi_level_in_mid_gap_eV": 0.82, "growth_for_these_energies": {"favours_the_defect": "most", "chemical_potentials_from_elements_at_0_K_eV": {"Co": -1.72, "Ga": -3.65}, "in_equilibrium_with": ["O₂ gas at 1000 K and 1 bar", "solid SrGe₄O₉ from the Materials Project", "solid Co₃O₄ from the Materials Project", "solid SrGeO₃ from the Materials Project"]}, "unpaired_electrons": {"+1": 5, "0": 4, "-1": 3}, "capture_of_a_carrier": {"charge_before": 1, "captures": "electron", "zero_phonon_line_eV": 3.47, "relaxation_energy_eV": 0.89, "mean_phonon_energy_meV": 79, "huang_rhys_factor": null, "classical_barrier_to_nonradiative_capture_eV": null, "emission_peak_if_radiative_eV": 2.58, "emission_width_at_300_K_eV": 0.66}}, "structure": {"cell": {"a": 8.592, "b": 9.694, "c": 9.214, "beta": 90.51}, "sites": [["Sr", "4e", 0.2499, 0.0869, 0.1152], ["Ga", "4e", 0.069, 0.6934, 0.0532], ["Ga", "4e", 0.4329, 0.0762, 0.7348], ["Ge", "4e", 0.0618, 0.0799, 0.7428], ["Ge", "4e", 0.4411, 0.6986, 0.0575], ["O", "4e", 0.0166, 0.0789, 0.3089], ["O", "4e", 0.0666, 0.6271, 0.6183], ["O", "4e", 0.0697, 0.1976, 0.6001], ["O", "4e", 0.2448, 0.075, 0.8292], ["O", "4e", 0.2614, 0.6348, 0.0022], ["O", "4e", 0.4243, 0.1981, 0.5843], ["O", "4e", 0.433, 0.6296, 0.6174], ["O", "4e", 0.4809, 0.0917, 0.3055]], "relaxed_in": "r²SCAN", "starting_structure": "a measured one from the Crystallography Open Database"}, "ground_state": {"method": "r²SCAN", "program": "our DFT code", "energy_above_hull_meV_per_atom": 0, "magnetic_order": "none"}, "notes_on_the_results": {"notes": ["Charges from +2 to −2 were calculated, in a supercell of 104 atoms whose images lie 12.5 Å apart. There, at one mean-value k-point, away from Γ, VASP relaxed 29 defect structures with PBEsol, and then, with r²SCAN, the best at each charge that the defect held. A relaxation stops, often at its first step in the second functional, once it is predicted to gain under 4 meV more in the first or 8 meV in the second, and that gain is counted. One that runs out of steps may have up to 50 meV left. The size correction (after Kumagai and Oba) uses a static permittivity of 7.0 to 7.6 by axis. Of two sites it is on the one that is lowest at a charge of 0, by 0.37 eV in PBEsol. Its other charges were started only there, and on another site its levels may differ.", "Aligned by the mean electrostatic potential, HSE06's valence-band top lies 0.83 eV below r²SCAN's, and its conduction-band bottom 0.37 eV above r²SCAN's, whose gap is 3.94 eV with the supercell's settings. Unless it is said below, a deep level stays put while those edges move, so its depth changes by that edge's shift.", "The formation energies and levels are from single points in our DFT code with r²SCAN, at the same k-point, on the structures that VASP relaxed: the perfect cell's and the defect's at charges of +2, +1, 0, −1 and −2. The elements' energies are our DFT code's too, as the chemical potentials are. The structures, the spins, the orbitals that decide which states count and the relaxation that follows a capture are VASP's. So are r²SCAN's own gap and band edges above.", "At a charge of 0, with four unpaired electrons and 78% of the atoms' spin on one Co, it has 4 O at 1.81 to 1.87 Å, where Ga had 4 O at 1.82 to 1.85 Å. At a charge of −1, with three unpaired electrons and 91% of the atoms' spin on one Co, it has 4 O at 1.91 to 1.97 Å, where Ga had 4 O at 1.82 to 1.85 Å. At a charge of +1, with five unpaired electrons and 67% of the atoms' spin on one Co, it has 4 O at 1.77 to 1.80 Å, where Ga had 4 O at 1.82 to 1.85 Å.", "At a charge of +1 the defect can capture an electron from the conduction-band bottom, which frees 3.47 eV. The atoms then move, and give 0.89 eV to phonons, so the emission peaks at 2.58 eV. Of that relaxation, 0.35 eV is the correction for the cell's size, mostly for the ions' polarisation beyond it. The motion and its forces are only those within the cell. By the forces that set off that motion, the phonons' mean energy is 79 meV. That makes the band 0.63 eV wide at half its height in the cold, and 0.66 eV at 300 K. The classical barrier to capture and the Huang–Rhys factor are too sensitive to the small forces that were left on the initial structure to be given. Any error in HSE06's gap passes into these energies. Stiff modes rule the phonons' mean energy, so a Huang–Rhys factor made from it would be a lower bound. This isn't the light of a transition within Co's own d or f shells, which wasn't calculated. In our tests in GaN, this method's emission peaks were 0.15 to 0.9 eV too low.", "Where Co has a partly filled d or f shell, its levels are less sure, since r²SCAN misplaces such a shell. At a charge of −2 a state with four unpaired electrons lay lowest in PBEsol, but had some of its charge in a band. So the one that was kept, with two unpaired electrons, may be an excited state, and that charge more stable than it seems.", "With the Fermi level at the valence-band top, the formation energy is 10.60 eV at a charge of −2. By these runs that charge is never stable, and in a larger cell the defect may not keep it.", "O₂ is taken as no richer than at 1000 K and 1 bar, and all else is at 0 K. With the Fermi level less than 0.85 eV above the valence-band top, or less than 0.79 eV below the conduction-band bottom, its energy is below zero, so it would form until it had pushed the Fermi level back."]}, "run_times": {"this_property": ["Our DFT code, r²SCAN single point (52 atoms, 16 k-points): 18 s on 16 vCPUs (AMD EPYC).", "Our DFT code, r²SCAN single point, 6 runs (104 atoms, 1 k-point): from 89 s (charged cell) to 16 min (spin-polarised) on 4 vCPUs (Intel Xeon), summing to 35 min.", "Our DFT code, HSE06 single point (52 atoms, 8 k-points): 2.4 min on 32 vCPUs (AMD EPYC).", "Our DFT code, r²SCAN single point with band energies (52 atoms, 36 k-points, bands at 4 k-points): 25 s on 16 vCPUs (AMD EPYC).", "Our DFT code, r²SCAN DFPT Γ-point phonons, permittivity and Born charges with their ground state (52 atoms, 16 k-points, further k-points of its own for the field's response): 5.2 min on 16 vCPUs (AMD EPYC).", "pydefect, finite-size charge corrections, 32 runs: 2 to 3 s each on 4 vCPUs (AMD EPYC), summing to 73 s.", "Its runs, timed or not, include those on the perfect crystal, and any on an element, but not those behind its hull of competing phases."]}}